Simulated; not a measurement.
{"formula": "BaYF5", "space_group": "P2_1/m", "property": "refractive index and optical absorption", "method": {"name": "r²SCAN by independent particles, moved to HSE06's gap, without excitons, local fields, phonons or spin–orbit coupling", "program": "dft", "known_error": "In our tests on 54 crystals with direct gaps over 1.2 eV, it missed the refractive index measured below the gap by 3% on average, while Abbe numbers were about a quarter too high, and absorption near the edge was often only half the measured."}, "notes": ["The onsets rest on HSE06's gap, which is too narrow in such halides, and leave out excitons, which lower a real edge and so take back part of that error. In our tests on five, that gap lay from 1.5 eV under the measured edge of absorption to 0.3 above it.", "The remaining notes are on the crystal's structure and ground state.", "The gap of a halide in r²SCAN is typically 25 to 35% too narrow, by our tests."], "structure": {"cell": {"a": 7.56, "b": 7.556, "c": 7.975, "beta": 91.12}, "sites": [["Ba", "2e", 0.1405, 0.25, 0.0344], ["Ba", "2e", 0.6675, 0.25, 0.763], ["Y", "2e", 0.2126, 0.25, 0.5203], ["Y", "2e", 0.6882, 0.25, 0.2419], ["F", "2e", 0.0225, 0.25, 0.723], ["F", "2e", 0.4842, 0.25, 0.0471], ["F", "2e", 0.5146, 0.25, 0.4604], ["F", "2e", 0.9342, 0.25, 0.3895], ["F", "4f", 0.1784, 0.5843, 0.9559], ["F", "4f", 0.2321, 0.0616, 0.316], ["F", "4f", 0.3405, 0.0462, 0.6903]], "relaxed_in": "r²SCAN", "starting_structure": "a calculated one from the Materials Project"}, "values": {"refractive_index_at_long_wavelengths": 1.51, "electronic_permittivity": 2.28, "refractive_index_at_589_nm": 1.52, "refractive_index_at_589_nm_by_polarisation": {"along b": 1.51, "at 5° from a": 1.51, "nearly perpendicular to the ab plane": 1.53}, "birefringence_at_long_wavelengths": 0.02, "birefringence_at_589_nm": 0.021, "abbe_number": 94, "onset_of_direct_absorption_at_1_per_μm_eV": 9.28, "onset_above_band_gap_eV": 0.44, "onset_of_direct_absorption_at_10_per_μm_eV": 10.15, "direct_absorption_at_589_nm_per_μm": 0, "efficiency_of_an_ideal_solar_cell_0.5_μm_thick_by_direct_absorption_percent": 0.0}, "ground_state": {"method": "r²SCAN", "program": "dft", "energy_above_hull_meV_per_atom": 62, "magnetic_order": "none"}, "notes_on_the_results": {"notes": ["Every transition is moved up by 1.36 eV, which makes the least direct gap 8.87 eV, as in HSE06. The band gap in HSE06 is 8.84 eV, and without phonons nothing is absorbed between the two.", "The transition across r²SCAN's least direct gap, at Γ, is weak: its Kane energy 2|p|²/m is 0.28 eV, as a mean over polarisations. The first transition at that point whose mean Kane energy is 1 eV or more lies 0.45 eV higher.", "Direct absorption that is under 1 per μm, but can still matter in a thick piece, begins at the least direct gap of 8.87 eV.", "Some polarisation reaches 1 per μm at 9.21 eV, and at 9.33 eV all of them do, a spread of 0.11 eV. The first polarisation lies at 24° from a and the last at 14° from c, 79° apart.", "Up to 16 eV, the mean ε₂, smoothed by 0.1 eV, has a peak of 3.6 at 12.6 eV.", "The remaining notes are on the crystal's structure and ground state.", "The crystal's relaxation began in space group P2_1 with 28 atoms in the primitive cell, and ended within 0.03 Å of the higher symmetry of space group P2_1/m.", "Another structure of this formula, one from the Materials Project in space group C2/c, lies 54 meV per atom below the crystal."]}, "run_times": {"this_property": ["HSE06 single point with band energies (28 atoms, 16 k-points, bands at 5 k-points): 68 s on 16 vCPUs (Intel Xeon).", "r²SCAN single point with independent-particle optics (28 atoms, 36 k-points, 18-point k-mesh for the optics, 266 bands, k·p interpolation between the k-points): 6.7 min on 4 vCPUs (Intel Xeon).", "r²SCAN single point with independent-particle optics (28 atoms, 36 k-points, 1 k-point for the optics, 114 empty bands): 1.9 min on 4 vCPUs (Intel Xeon).", "Together these used 53 vCPU-minutes."]}}